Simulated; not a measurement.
{"formula": "LiMg14MnO16", "space_group": "Pmmm", "property": "relaxed structure and formation energy", "method": {"name": "r²SCAN+U (U = 1.7 eV on Mn)", "program": "dft", "known_error": "On oxides and halides with a U in our tests, it missed measured formation enthalpies by 0.03 eV per atom and volumes by 1% on average. Its competing phases and elements may have used any of our builds. Put on one zero, their energies agreed within 0.13 meV per atom in nine of ten, but about one magnetic run in fifty ended in another state."}, "notes": ["A learned potential took the relaxation's first steps, and DFT finished it. No distortion of lower symmetry was looked for, except any that an order of spins or orbitals brings, so the crystal may be unstable against one.", "The hull is built from a list of measured and predicted phases of these elements, in the same method. Most of those were relaxed by a learned potential and then loosely by DFT, which in a few left the potential's cell as it was.", "The energies of the metals with a U, and of O₂, F₂ and Cl₂, each have a shift that is fitted to measured formation enthalpies.", "A label such as Mg1 counts that element's sites, in the structure's order.", "The formation energy is relative to bcc Li, hcp Mg, Mn's fitted energy and O₂'s fitted energy.", "The relaxed crystal is itself among the listed phases, one from the Materials Project.", "In our tests on oxides, the gap in r²SCAN with a U missed measured ones by 0.5 eV on average, and was about as often too wide as too narrow.", "r²SCAN+U can choose the wrong magnetic order, or give one to a crystal that really has none."], "caution": "Some of these results are doubtful; see the notes after them.", "structure": {"cell": {"a": 4.206, "b": 8.375, "c": 8.426}, "sites": [["Li", "1a", 0, 0, 0], ["Mg", "1c", 0, 0, 0.5], ["Mg", "1g", 0, 0.5, 0.5], ["Mg", "2o", 0.5, 0.2421, 0], ["Mg", "2p", 0.5, 0.2477, 0.5], ["Mg", "2s", 0.5, 0, 0.2443], ["Mg", "2t", 0.5, 0.5, 0.2523], ["Mg", "4u", 0, 0.2448, 0.2507], ["Mn", "1e", 0, 0.5, 0], ["O", "1b", 0.5, 0, 0], ["O", "1d", 0.5, 0, 0.5], ["O", "1f", 0.5, 0.5, 0], ["O", "1h", 0.5, 0.5, 0.5], ["O", "2m", 0, 0.2715, 0], ["O", "2n", 0, 0.2523, 0.5], ["O", "2q", 0, 0, 0.254], ["O", "2r", 0, 0.5, 0.2495], ["O", "4v", 0.5, 0.2515, 0.2486]], "relaxed_in": "r²SCAN+U (U = 1.7 eV on Mn)", "before_relaxation": {"source": "a calculated one from the Materials Project", "space_group": "Pmmm", "cell": {"a": 4.261, "b": 8.485, "c": 8.534}, "sites": [["Li", "1a", 0, 0, 0], ["Mg", "1c", 0, 0, 0.5], ["Mg", "1g", 0, 0.5, 0.5], ["Mg", "2o", 0.5, 0.242, 0], ["Mg", "2p", 0.5, 0.2479, 0.5], ["Mg", "2s", 0.5, 0, 0.2445], ["Mg", "2t", 0.5, 0.5, 0.2516], ["Mg", "4u", 0, 0.2447, 0.2504], ["Mn", "1e", 0, 0.5, 0], ["O", "1b", 0.5, 0, 0], ["O", "1d", 0.5, 0, 0.5], ["O", "1f", 0.5, 0.5, 0], ["O", "1h", 0.5, 0.5, 0.5], ["O", "2m", 0, 0.2702, 0], ["O", "2n", 0, 0.2529, 0.5], ["O", "2q", 0, 0, 0.2546], ["O", "2r", 0, 0.5, 0.2488], ["O", "4v", 0.5, 0.2514, 0.2486]]}}, "values": {"formation_energy_eV_per_atom": -2.926, "energy_above_hull_meV_per_atom": 14, "band_gap_eV": 0.76, "density_g_per_cm3": 3.68, "volume_Å3_per_atom": 9.27, "magnetic_order": "ferromagnetic", "kind_of_order_is_decided_in_this_method": false, "net_moment_μB_per_formula_unit": 4.0, "dimensions_of_bonding": 3, "is_polar": false, "nearest_neighbours_Å": {"Mn–O": 1.91, "Mg–O": 2.03, "Li–O": 2.1}, "neighbours": {"Li": "6 O (2 at 2.10, 2 at 2.14 and 2 at 2.27 Å) [LiO₆ octahedron]", "Mg1, Mg2, Mg3, Mg4, Mg5, Mg6 and Mg7": "6 O at 2.03 to 2.16 Å [MgO₆ octahedron, angles 83 to 97°]", "Mn": "6 O (2 at 1.91 and 4 at 2.10 Å) [MnO₆ octahedron]", "O1": "4 Mg (2 at 2.03 and 2 at 2.06 Å) and 2 Li at 2.10 Å", "O2, O4, O6 and O9": "6 Mg at 2.07 to 2.15 Å", "O3": "2 Mn at 2.10 Å and 4 Mg (2 at 2.13 and 2 at 2.16 Å)", "O5": "1 Mn at 1.91 Å, 4 Mg at 2.12 Å and 1 Li at 2.27 Å", "O7": "5 Mg (2 at 2.05, 1 at 2.07 and 2 at 2.10 Å) and 1 Li at 2.14 Å", "O8": "1 Mn at 2.10 Å and 5 Mg (2 at 2.10, 1 at 2.11 and 2 at 2.14 Å)"}, "shortest_distances_of_other_pairs_Å": {"Mg–Mg": 2.89, "Li–Mg": 2.92, "Mg–Mn": 2.99}, "lowest_mixture_of_other_formulas": [{"formula": "MgO", "space_group": "Fm-3m", "share_of_atoms": 0.75, "formation_energy_eV_per_atom": -3.047, "structure_is_from": "the Materials Project"}, {"formula": "LiMg2MnO4", "space_group": "Cmce", "share_of_atoms": 0.25, "formation_energy_eV_per_atom": -2.618, "structure_is_from": "our own calculations"}], "energy_above_that_mixture_meV_per_atom": 14}, "notes_on_the_results": {"notes": ["Through its 6 O, Li shares edges with 12 Mg, and corners with 2 Li (Li–O–Li 180°), 2 Mg and 2 Mn. Through its 6 O, each Mg shares edges with 0 to 2 Li, 8 to 12 Mg and 0 to 2 Mn, and corners with 0 to 2 Li, 4 to 6 Mg (Mg–O–Mg 167 to 180°) and 0 to 2 Mn. Through its 6 O, Mn shares edges with 12 Mg, and corners with 2 Li, 2 Mg and 2 Mn (Mn–O–Mn 180°).", "Another structure of this formula, one from the Materials Project in space group P4/mmm, lies 12 meV per atom above the crystal.", "The magnetic order is undecided, since the lowest states are too close to rank with confidence.", "The gap depends on the order: in r²SCAN+U and on the same k-points, another state, with opposed spins and no net moment, has a gap that is 0.09 eV wider.", "Occupations of the d shells' natural orbitals, out of 1 for each spin, with U = 1.7 eV on Mn: Mn, majority 1.00 × 3, 0.98, 0.49 and minority 0.24, 0.15, 0.08 × 2, 0.06.", "The electrons with a U may settle in several states, and this is the lowest that a search found in this cell.", "Whether the band gap is direct is left open, since the calculated cell is nearly 16 copies of a smaller one, whose bands it folds together."]}, "run_times": {"relaxation_and_ground_state": ["The learned potential PET-OMat, first guess at the structure, which DFT may not use (32 atoms): 11 s on 4 vCPUs (AMD EPYC).", "r²SCAN+U single point, 4 runs (32 atoms, spin-polarised): from 12 s to 46 s (both of those: 32 k-points) on 4 vCPUs, summing to 1.9 min.", "r²SCAN+U single point, 18 runs (spin-polarised): from 17 s (32 atoms, 64 k-points, light settings) to 31 min (128 atoms, 96 k-points) on 16 vCPUs, summing to 43 min.", "r²SCAN+U search for the lowest filling of the orbitals, 2 runs (32 atoms, 8 k-points, spin-polarised, light settings): 12 to 33 s each on 4 vCPUs.", "r²SCAN+U relaxation, 3 runs (spin-polarised): from 36 s (32 atoms, 72 k-points, 6 steps) to 81 s (128 atoms, 2×2×2 k-mesh, 5 steps) on 16 vCPUs (Intel Xeon), summing to 3.1 min.", "r²SCAN+U single point with band energies, 3 runs (32 atoms, 384 k-points, spin-polarised): from 26 s (bands at 25 k-points) to 63 s (bands at 10 k-points) on 16 vCPUs, summing to 2.1 min.", "Together these used 13 vCPU-hours."]}}